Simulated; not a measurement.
{"formula": "MgZn3Te4", "space_group": "I-42m", "property": "Seebeck coefficient against doping and temperature", "of": {"carriers": "electrons"}, "method": {"name": "Boltzmann equation at a constant relaxation time, on HSE06's bands with spin–orbit coupling, as our own script fitted them to its levels and r²SCAN's", "program": "The DFT code and BoltzTraP2 26.3.1"}, "notes": ["BoltzTraP2 interpolated the bands from 119 k-points that symmetry leaves distinct, and misses further points near the edges by about 1 meV.", "Each mass is that of one parabolic band with as many electrons and the same conductivity or Seebeck coefficient.", "The values without an axis are for grains of all orientations side by side.", "While one sign of carrier conducts, the coefficient depends on how the relaxation time changes with energy, and not on its length. The second set of values has scattering in proportion to the density of states, which in doped crystals missed measurements by more, nearly always falling short, and sometimes had the wrong sign.", "Doping only moves the Fermi level in the static crystal's bands, which is crude at 10²¹ per cm³. Phonon drag and polarons are left out, and whether the crystal can be so doped or so heated isn't calculated.", "The remaining notes are on the crystal's structure and ground state.", "The gap in r²SCAN+rVV10 is typically 20 to 30% too narrow, by our tests.", "With spin–orbit coupling a gap in r²SCAN+rVV10 is usually too narrow, so it needn't be nearer the real one than the gap without."], "caution": "Some of these results are doubtful; see the notes after them.", "values": {"net_doping_per_cm3": [1e+18, 1e+19, 1e+20, 1e+21], "seebeck_coefficient_microvolt_per_K": {"300 K": [-247, -90, -53, null], "600 K": [-346, -171, -99, null], "900 K": [-433, -252, -146, null]}, "seebeck_coefficient_with_scattering_by_density_of_states_microvolt_per_K": {"300 K": [-197, -53, 7, null], "600 K": [-279, -101, 9, null], "900 K": [-334, -146, -11, null]}, "seebeck_coefficient_by_axis_microvolt_per_K": {"a": {"300 K": [-247, -91, -54, null], "600 K": [-347, -172, -102, null], "900 K": [-435, -255, -150, null]}, "c": {"300 K": [-246, -89, -49, null], "600 K": [-344, -168, -93, null], "900 K": [-426, -244, -135, null]}}, "conductivity_over_relaxation_time_1e18_per_ohm_m_s": {"300 K": [0.19, 1.7, 12, null], "600 K": [0.17, 1.6, 12, null], "900 K": [0.15, 1.4, 11, null]}, "conductivity_over_relaxation_time_by_axis_1e18_per_ohm_m_s": {"a": {"300 K": [0.19, 1.8, 13, null], "600 K": [0.17, 1.6, 12, null], "900 K": [0.15, 1.5, 12, null]}, "c": {"300 K": [0.18, 1.6, 11, null], "600 K": [0.16, 1.5, 10, null], "900 K": [0.14, 1.3, 9.5, null]}}, "fermi_level_above_the_conduction_band_bottom_eV": {"300 K": [0.0, 0.11, 0.35, null], "600 K": [-0.07, 0.08, 0.33, null], "900 K": [-0.17, 0.03, 0.29, null]}, "conductivity_mass_in_electron_masses": {"300 K": [0.15, 0.16, 0.23, null], "600 K": [0.17, 0.18, 0.24, null], "900 K": [0.19, 0.2, 0.26, null]}, "seebeck_mass_in_electron_masses": {"300 K": [0.14, 0.15, 0.38, null], "600 K": [0.16, 0.17, 0.38, null], "900 K": [0.21, 0.23, 0.42, null]}, "highest_power_factor_over_relaxation_time_1e10_W_per_m_K2_s": {"300 K": 4.0, "600 K": 17, "900 K": 39}, "doping_at_that_power_factor_per_cm3": {"300 K": 3e+20, "600 K": 3e+20, "900 K": 4e+20}, "seebeck_coefficient_at_that_power_factor_microvolt_per_K": {"300 K": -37, "600 K": -74, "900 K": -107}, "with_a_coefficient_of_at_least_100_microvolt_per_K": {"highest_power_factor_over_relaxation_time_1e10_W_per_m_K2_s": {"300 K": 1.5, "600 K": 11}, "doping_at_that_power_factor_per_cm3": {"300 K": 4e+18, "600 K": 9e+19}, "seebeck_coefficient_at_that_power_factor_microvolt_per_K": {"300 K": -136, "600 K": -100}}, "gap_of_these_bands_eV": 2.18}, "structure": {"cell": {"a": 6.179, "c": 12.318}, "sites": [["Mg", "2a", 0, 0, 0], ["Zn", "2b", 0, 0, 0.5], ["Zn", "4d", 0, 0.5, 0.25], ["Te", "8i", 0.2409, 0.2409, 0.3713]], "relaxed_in": "r²SCAN+rVV10", "starting_structure": "a calculated one from the Alexandria database"}, "ground_state": {"method": "r²SCAN+rVV10", "program": "dft", "energy_above_hull_meV_per_atom": 14, "magnetic_order": "none"}, "notes_on_the_results": {"notes": ["The bands are r²SCAN's, corrected by a fit to HSE06's own levels at 37 k-points. Near the edges the fit misses a point that is left out of it by about 3 meV, on average.", "The bands have a gap of 2.18 eV, against a gap of 1.78 eV in r²SCAN with spin–orbit coupling.", "Within 0.3 eV of their bottom, the conduction bands have minima at Γ (one valley) and at the zone-boundary point k = (0.5, 0.5, 0) (2 valleys, 0.28 eV higher). Here k is in the reciprocal axes of the conventional cell. Valleys with a barrier of under 15 meV between them count as one.", "A null Seebeck coefficient at one doping is where the Fermi level would lie over 0.5 eV beyond the gap, which wasn't calculated.", "The highest power factor is sought among the dopings of 10¹⁷ to 10²¹ per cm³ that give the coefficient the carriers' own sign, and leave the Fermi level within 0.5 eV of the gap. At 300, 600 and 900 K it is still rising at one of those limits. At 300 and 600 K its coefficient is under 100 μV/K in size, so the carriers' own conduction of heat would leave a poor thermoelectric."], "on_the_method": {"known_error": "In our only tests with gaps over 1 eV in r²SCAN, on three oxides and TiCoSb, whose gaps reach 2.2 eV, it fell short of all 14 measured coefficients, typically by a third."}}, "run_times": {"this_property": ["r²SCAN single point, 2 runs (8 atoms): 6 s (36 k-points) and 8 s (200 k-points) on 4 vCPUs (Intel Xeon 6975P-C).", "r²SCAN single point with band energies, 2 runs (8 atoms, 36 k-points): 6 s (bands at 13 k-points) and 10 s (bands at 49 k-points) on 4 vCPUs (AMD EPYC 9R45).", "r²SCAN+SOC single point with band energies, 3 runs (8 atoms, 36 k-points): from 17 s (bands at 27 k-points) to 36 s (bands at 76 k-points) on 16 vCPUs (AMD EPYC), summing to 77 s.", "r²SCAN+SOC single point with band energies, 2 runs (8 atoms, 36 k-points): 27 s (bands at 5 k-points) and 32 s (bands at 8 k-points) on 4 vCPUs (AMD EPYC).", "Gaussian-process model of a hybrid's correction to the bands, 3 runs: 1 to 2 s each on 4 vCPUs (AMD EPYC), summing to 5 s.", "HSE06+SOC single point with band energies, 2 runs (8 atoms, 16 k-points, light settings): 3.9 min (bands at 14 k-points) and 4.6 min (bands at 18 k-points) on 16 vCPUs (AMD EPYC).", "BoltzTraP2, band interpolation and Boltzmann transport (8 atoms, 18 bands, 119 irreducible k-points): 13 s on 4 vCPUs (AMD EPYC).", "BoltzTraP2, band interpolation and search for valleys (8 atoms, 18 bands, 119 irreducible k-points): 9 s on 4 vCPUs (AMD EPYC).", "Together these used 2.7 vCPU-hours."]}}